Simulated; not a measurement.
{"formula": "C6H6N2S", "space_group": "P2_1/c", "property": "relaxed structure and formation energy", "method": {"name": "r²SCAN+rVV10", "program": "dft", "known_error": "On molecular and organic crystals with hydrogen in our tests, none with a Hubbard U, it put 14 formation energies 0.1 eV per atom below their measured enthalpies, and made volumes 5% too small, on average. Its competing phases and elements may have used any of our builds. Put on one zero, their energies agreed within 0.13 meV per atom in nine of ten, but about one magnetic run in fifty ended in another state."}, "notes": ["The hull is built from a list of measured and predicted phases of these elements, in the same method. Most of those were relaxed by a learned potential and then loosely by DFT, which in a few left the potential's cell as it was.", "The formation energy leaves out zero-point energy, which matters with so much hydrogen, and in our tests those of compounds rich in N–H bonds lay 0.06 to 0.19 eV per atom below their measured enthalpies.", "The cohesive energy is relative to free atoms, and not to free molecules.", "An organic compound can lie far above the hull and still keep, since its bonds change only over high barriers.", "The groups are judged by their atoms' distances, and leave out bonds to metals.", "A label such as C1 counts that element's sites, in the structure's order.", "The formation energy is relative to graphite, H₂ molecules, N₂ molecules and orthorhombic S₈.", "Our list of phases has no other structure of this formula, so none was compared.", "In a crystal of molecules, the gap in r²SCAN+rVV10 was typically 35 to 45% narrower than by G₀W₀ in our tests."], "values": {"formation_energy_eV_per_atom": -0.024, "energy_above_hull_meV_per_atom": 187, "cohesive_energy_eV_per_atom": 4.89, "band_gap_eV": 2.45, "gap_is_direct": false, "least_direct_gap_eV": 2.47, "density_g_per_cm3": 1.49, "volume_Å3_per_atom": 10.29, "magnetic_order": "none", "covalent_groups_of_non_metals_per_formula_unit": {"C6H6N2S": 1}, "dimensions_of_bonding": 0, "is_polar": false, "nearest_neighbours_Å": {"H–N": 1.02, "C–H": 1.08, "C–N": 1.32, "C–S": 1.68}, "neighbours": {"C1": "1 N at 1.32 Å, 1 C at 1.49 Å (N–C–C 114°) and 1 S at 1.68 Å", "C2": "1 N at 1.34 Å and 2 C at 1.39 and 1.49 Å", "C3, C4 and C5": "1 H at 1.08 Å and 2 C at 1.39 Å (C–C–C 118 to 119°)", "C6": "1 H at 1.09 Å, 1 N at 1.33 Å and 1 C at 1.39 Å (N–C–C 123°)", "H1, H3, H4 and H6": "1 C at 1.08 to 1.09 Å", "H2": "1 N at 1.02 Å, facing 1 S at 2.38 Å (N–H···S 167°)", "H5": "1 N at 1.02 Å, facing 1 S at 2.61 Å (N–H···S 122°), with 1 N to the side at 2.18 Å (N–H···N 104°)", "N1": "2 H at 1.02 Å (119° apart) and 1 C at 1.32 Å", "N2": "2 C at 1.33 and 1.34 Å (118° apart)", "S": "1 C at 1.68 Å"}, "lowest_mixture_of_other_formulas": [{"formula": "(NH4)2S", "space_group": "Fm-3m", "share_of_atoms": 0.428, "formation_energy_eV_per_atom": -0.377, "structure_is_from": "OQMD"}, {"formula": "C", "share_of_atoms": 0.378}, {"formula": "C3H6N6", "space_group": "P2_1/c", "share_of_atoms": 0.111, "formation_energy_eV_per_atom": -0.23}, {"formula": "(NH4)2S5", "space_group": "P2_1/c", "share_of_atoms": 0.083, "formation_energy_eV_per_atom": -0.3, "structure_is_from": "the Materials Project"}], "energy_above_that_mixture_meV_per_atom": 187}, "measured": ["Measured at 300 K: a = 5.803 Å, b = 7.421 Å, c = 16.253 Å and β = 106.84° (Eccles et al., Crystal Growth & Design, 2014; COD 4510572). The relaxed volume is 7.8% smaller. In the measured cell, the relaxed fractional coordinates put every atom but H within 0.14 Å of its measured place, and every H within 0.31 Å. A measured place of H is often rough, above all where it was found with X-rays, which hardly see H and put it too near the atom that it is bonded to.", "Measured: volume 11.16 Å³/atom (300 K, diffraction).", "Measured: volume 11.11 Å³/atom (293 K, diffraction)."], "structure": {"cell": {"a": 5.724, "b": 7.379, "c": 15.293, "beta": 107.02}, "sites": [["C", "4e", 0.0102, 0.2223, 0.0793], ["C", "4e", 0.0535, 0.0386, 0.1218], ["C", "4e", 0.0819, 0.2528, 0.8449], ["C", "4e", 0.1368, 0.0833, 0.8852], ["C", "4e", 0.1597, 0.7064, 0.2009], ["C", "4e", 0.3373, 0.6628, 0.7042], ["H", "4e", 0.2122, 0.5765, 0.2336], ["H", "4e", 0.2044, 0.0657, 0.5492], ["H", "4e", 0.225, 0.1479, 0.3502], ["H", "4e", 0.3226, 0.0458, 0.9219], ["H", "4e", 0.3741, 0.2523, 0.6044], ["H", "4e", 0.5277, 0.6917, 0.7392], ["N", "4e", 0.2109, 0.1873, 0.5819], ["N", "4e", 0.2875, -0.0003, 0.1658], ["S", "4e", 0.271, 0.6939, 0.9676]], "relaxed_in": "r²SCAN+rVV10", "before_relaxation": {"source": "a measured one from the Crystallography Open Database", "space_group": "P2_1/c", "cell": {"a": 5.803, "b": 7.421, "c": 16.253, "beta": 106.84}, "sites": [["C", "4e", 0.0069, 0.2222, 0.0775], ["C", "4e", 0.0454, 0.0424, 0.1207], ["C", "4e", 0.0889, 0.2435, 0.8458], ["C", "4e", 0.1397, 0.0778, 0.8862], ["C", "4e", 0.1443, 0.7188, 0.2007], ["C", "4e", 0.3177, 0.6539, 0.7044], ["H", "4e", 0.1834, 0.6092, 0.2291], ["H", "4e", 0.1979, 0.08, 0.5469], ["H", "4e", 0.2105, 0.1722, 0.3501], ["H", "4e", 0.2963, 0.0482, 0.9175], ["H", "4e", 0.341, 0.245, 0.604], ["H", "4e", 0.475, 0.6807, 0.736], ["N", "4e", 0.206, 0.1906, 0.5781], ["N", "4e", 0.2755, 0.0062, 0.1656], ["S", "4e", 0.2661, 0.6934, 0.9683]]}}, "notes_on_the_results": {"notes": ["DFT reaches this structure both by itself and after a learned potential has taken the relaxation's first steps. No distortion of lower symmetry was looked for, except any that an order of spins or orbitals brings, so the crystal may be unstable against one.", "Its volume ends 8% smaller than in the measured structure from which it began. The calculation leaves out thermal and zero-point expansion.", "The strongest bonds, judged by their lengths, form separate C₆H₆N₂S groups, and the shortest contact between those is H–H at 2.33 Å. Between atoms other than H it is N–S at 3.27 Å.", "The relaxed crystal is itself among the listed phases, and the Materials Project or the COD lists a sample in its space group.", "No moments survive from a start with parallel spins.", "The band gap is indirect, from Γ to a point near k = (0.18, 0.21, −0.44). At their nearest, the two edges' k-points lie 0.30 Å⁻¹ apart. The least direct gap lies at Γ. Here k is in the reciprocal axes of the conventional cell."]}, "run_times": {"relaxation_and_ground_state": ["The learned potential PET-MAD, first guess at the structure, which DFT may not use (60 atoms): 35 s on 4 vCPUs (AMD EPYC).", "r²SCAN+rVV10 single point, 2 runs (60 atoms, 18 k-points, spin-polarised): 9 s each on 16 vCPUs (AMD EPYC).", "r²SCAN+rVV10 relaxation, 5 runs (60 atoms): from 10 s (12 k-points, 10 steps) to 22 s (60 k-points, 2 steps) on 16 vCPUs, summing to 82 s.", "r²SCAN+rVV10 single point with band energies, 2 runs (60 atoms, 16 k-points): 7 s (bands at 20 k-points) and 12 s (bands at 56 k-points) on 16 vCPUs (AMD EPYC).", "Together these used 34 vCPU-minutes."]}}